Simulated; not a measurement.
{"step": "NiCp(NO)* → Ni(Cp)* + NO*", "abbreviations": {"Cp": "cyclopentadienyl, C5H5"}, "face": "Ni(111)", "about": "Part of a network of reactions for the thermal atomic layer deposition of Ni on itself. The slab was cut from the crystal at rev-vdW-DF2's lattice (a = 3.497 Å), and is 6.1 Å thick, with its lowest 50% of atoms held. It's a magnet in rev-vdW-DF2, with up to 0.7 μB on an atom, and the learned potentials that proposed its structures take no spin. In rev-vdW-DF2's tests of this slab with Cl, CO and an adatom, a finer k-mesh than the energies' moved an energy of adsorption by up to 0.01 eV (0.8%), a wider cell (where the site was the same) by 0.007 eV (0.4%), and more held layers by 0.01 eV (0.6%), where the percentages are of those energies' mean size. r²SCAN+rVV10 makes the clean slab a stronger magnet than rev-vdW-DF2 does (0.81 μB an atom against 0.65), and can stand apart on it: counted from CH₄ and H₂, it puts a C atom 0.48 eV higher, against at most 0.13 on the pure metals without spin.", "method": "Plane-wave PAW DFT in our DFT code. rev-vdW-DF2 made the structures and vibrations, from starts that learned potentials proposed, and r²SCAN+rVV10, optB88-vdW and RPBE are single points on those structures. optB88-vdW is close kin to rev-vdW-DF2, so their agreement shows little, and RPBE has no dispersion, so it binds large fragments too weakly. A star marks what is adsorbed. Each fragment is alone in its cell on a clean face, where a film that grows is crowded and rough. Energies are electronic, with no zero-point energy unless they say so. The slab is Ni64, with its lowest 32 atoms held, in a cell of 0.85 nm² by 22.5 Å, with a dipole correction. Its k-mesh is 2×2 shifted for structures and 3×3 shifted for energies, which are extrapolated from a Gaussian smearing of 0.2 eV. Each energy had a search for lower electronic states. rev-vdW-DF2's also tested for a magnet, and the other methods have spin only where it found one. Wavenumbers are with the slab held still, so by the reduced mass the stretch of a bond to one of its atoms is too low, by up to about half where that atom is much the lighter. Reactants and products are each at their lowest found, and apart, from runs that aren't among those timed here. For a metal complex that any cycle doses, a whole silane, H2, O2, O3 and N2O, that is only among the forms in which it lands from the gas. Free molecules and solids were relaxed in rev-vdW-DF2 too, in cells and meshes of their own, and each method has one cutoff for them and the slab. Atoms count as bonded within 1.22 times the sum of their covalent radii plus 0.1 Å, and hollows of different stacking aren't told apart.", "search": "The learned potential PET-MAD began 18 scans and 40 guesses with the bonds half made, and refined the lowest, which it also tried at 24 other places. Another learned potential climbed from 32 copies of the lowest tops. DFT tried 3 of the lowest paths, and a lower one may exist. Moves between sites and conformers are taken to be faster than the step. One calculator jumped between all these structures, which is the likely cause of any warning on its trajectory's energy.", "known_errors": ["Against 15 barriers of small molecules on Ru, Rh, Ir and NiAl, derived from measurements (three are those of functionals that match molecular beams, one of them RPBE), the mean absolute error was 0.41 eV (46% of the mean size) in rev-vdW-DF2, 0.50 (55%) in r²SCAN+rVV10, 0.35 (39%) in optB88-vdW and 0.16 (18%) in RPBE. On average rev-vdW-DF2 put the 7 from the gas 0.56 eV (77%) too low, the 5 splittings on the surface 0.29 eV (31%) too low and the 3 recombinations 0.28 eV (22%) too high. In rev-vdW-DF2, 29 differences between them of over 0.2 eV (0.87 on average) were 58% off, and 86% had the right sign. So rev-vdW-DF2 missed our pass mark (0.2 eV and 25%, with differences under 50% off and 85% right in sign). RPBE met it. Trends between faces are barely tested. No measured case had a halogen, a precursor or a large ligand, or was on Mo or a silicide.", "In all 26 whole reactions that were checked against tabulated enthalpies (of metal halides, carbonyls and RuO₄), all four methods put the way from the gaseous precursor to the film too far uphill, by a mean 1.6 to 1.9 eV a molecule (47% to 57% of the mean size). Their spread doesn't show this error, and how it's shared among the steps is unknown.", "A random 162 steps were searched again on PET-MAD alone, about three times as hard and from another seed. In rev-vdW-DF2 its top was over 0.1 eV lower (about 14% of a typical barrier) in 24, and that much higher in 11. Only 10 of the lower ones were converged saddles that lead to the products, and those were at most 0.5 eV lower.", "As a test of the program alone, VASP made r²SCAN+rVV10 single points on the same structures for 1099 steps of smaller fragments without spin. Its barriers differed from our DFT code's by a mean 0.004 eV (0.6% of their mean size), and by at most 0.03."], "outcome": "The top is a saddle that was converged on DFT's forces, with a negative curvature along its mode. DFT relaxations from its two sides gave the structures before and after it. Those could stop at 0.05 eV/Å, so either may be a shelf and no true minimum.", "top_above_the_reactants_eV": {"rev-vdW-DF2": 0.44, "r²SCAN+rVV10": 0.52, "optB88-vdW": 0.44, "RPBE": 0.38, "range": "0.14 eV, 31% of their mean size (0.08 eV without RPBE)"}, "top_above_the_free_molecule_eV": {"rev-vdW-DF2": -1.73, "r²SCAN+rVV10": -2.05, "optB88-vdW": -1.79, "RPBE": -0.18, "range": "1.87 eV, 130% of their mean size (0.32 eV without RPBE)", "signs": "agree"}, "reaction_energy_eV": {"rev-vdW-DF2": -0.26, "r²SCAN+rVV10": -0.06, "optB88-vdW": -0.25, "RPBE": -0.53, "range": "0.47 eV, 171% of their mean size (0.20 eV without RPBE)", "signs": "agree"}, "rates": {"about": "By transition-state theory, at kT/h over the highest in free energy of the top and the two sides, with no tunnelling, diffusion or count of equivalent paths. Where two fragments meet, a constant is per site, and is to be multiplied by both coverages. The adsorbate's atoms vibrate harmonically on a rigid slab, with imaginary modes and those under 50 cm⁻¹ raised to that, which understates the entropy of what is loosely bound.", "°C": [200, 300, 400], "forward": {"rev-vdW-DF2_zero_point_change_to_the_top_eV": -0.04, "rev-vdW-DF2_prefactor_over_the_top_at_300_°C_per_s": "1.9e+13", "log10_rate_constant_per_s": {"rev-vdW-DF2": [8.9, 9.7, 10.3], "r²SCAN+rVV10": [8.1, 9.1, 9.7], "optB88-vdW": [8.9, 9.7, 10.3], "RPBE": [9.6, 10.3, 10.8], "range": [1.5, 1.2, 1.1], "range_without_RPBE": [0.8, 0.6, 0.6]}}, "backward": {"rev-vdW-DF2_zero_point_change_to_the_top_eV": -0.03, "rev-vdW-DF2_prefactor_over_the_top_at_300_°C_per_s": "5.3e+12", "log10_rate_constant_per_s": {"rev-vdW-DF2": [5.5, 6.8, 7.7], "r²SCAN+rVV10": [6.9, 7.9, 8.7], "optB88-vdW": [5.6, 6.9, 7.8], "RPBE": [3.4, 5.0, 6.2], "range": [3.5, 2.9, 2.5], "range_without_RPBE": [1.4, 1.1, 1.0]}}, "from_the_gas": {"about": "Of an ideal gas that is trapped at every collision, and then either leaves or takes this step, on 15 sites a nm².", "collisions_per_site_and_s_at_10_Pa": [6500.0, 5900.0, 5500.0], "log10_chance_per_collision": {"rev-vdW-DF2": [0.0, 0.0, 0.0], "r²SCAN+rVV10": [0.0, 0.0, 0.0], "optB88-vdW": [0.0, 0.0, 0.0], "RPBE": [-2.2, -2.4, -2.5], "range": [2.2, 2.4, 2.5], "range_without_RPBE": [0.0, 0.0, 0.0]}}}, "in_rev-vdW-DF2": {"apart": {"NiCp(NO)*": "Ni to 3 Ni; N to 2 Ni; O to 1 Ni", "Ni(Cp)*": "Ni to 3 Ni", "NO*": "N to 3 Ni"}, "along_the_path": {"before": {"eV_against_the_top_on_the_structures_mesh": -0.41, "parting_Ni1–N12_Å": 1.81, "bonded": "Ni to 2 Ni; N to 2 Ni; O to 1 Ni"}, "top": {"eV_against_the_top_on_the_structures_mesh": 0.0, "parting_Ni1–N12_Å": 2.29, "bonded": "Ni to 3 Ni; N to 3 Ni"}, "after": {"eV_against_the_top_on_the_structures_mesh": -0.75, "parting_Ni1–N12_Å": 3.96, "bonded": "Ni to 3 Ni; N to 3 Ni"}}, "at_the_top": {"bonds_to_the_slab_Å": {"Ni1–Ni(s)": [2.29, 2.39, 2.5], "N12–Ni(s)": [1.85, 1.85, 2.05]}, "own_bonds_Å": {"Ni1–C2": 2.1, "Ni1–C4": 2.11, "C2–C4": 1.44, "Ni1–C6": 2.12, "C4–C6": 1.42, "Ni1–C8": 2.12, "C6–C8": 1.43, "Ni1–C10": 2.11, "C2–C10": 1.44, "C8–C10": 1.42, "Ni1–N12": 2.29, "N12–O13": 1.24}, "bader_charge_e": -0.4, "bader_charges_e": {"Ni1": 0.41, "C2": -0.11, "C4": -0.09, "C6": -0.09, "C8": -0.09, "C10": -0.09, "N12": -0.25, "O13": -0.44}, "work_function_eV": {"clean": 5.33, "with_it": 4.59}, "d_band_centre_of_the_bonded_atoms_when_clean_eV": -1.46, "moment_of_the_cell_μB": {"clean": 41.45, "with_it": 40.34}, "largest_move_of_a_slab_atom_Å": 0.17, "wavenumbers_cm-1": "296i 51 52 57 91 131 140 157 182 277 289 359 364 449 550 558 780 794 799 803 806 872 883 987 994 1032 1037 1104 1242 1307 1313 1329 1397 1408 3107 3135 3142 3148 3156", "structure_Å": "Ni1 0.00 0.00 1.89; C2 1.72 -0.41 3.01; H3 2.70 -0.69 2.62; C4 0.68 -1.32 3.38; H5 0.71 -2.40 3.28; C6 -0.40 -0.55 3.90; H7 -1.36 -0.93 4.23; C8 -0.04 0.83 3.84; H9 -0.67 1.67 4.12; C10 1.28 0.92 3.29; H11 1.84 1.84 3.12; N12 -2.21 0.28 1.35; O13 -2.85 0.58 2.36; Ni(s) 0.16 -1.20 -0.05; Ni(s) -1.13 1.09 0.08; Ni(s) 1.34 1.01 0.04; Ni(s) -2.33 -1.14 0.16; Ni(s) -3.61 1.02 0.06"}}, "run_times": ["a search for a fragment's poses with the learned potential PET-MAD (77 atoms): 832 s on 16 vCPUs (AMD EPYC).", "a search for a step's saddles with the learned potential PET-MAD (77 atoms): 1,177 s on 16 vCPUs (Intel Xeon).", "rev-vdW-DF2 search for a saddle and its ends in our DFT code, with the learned potential PET-MAD choosing the steps (77 atoms): 2,417 s on 16 vCPUs (Intel Xeon).", "rev-vdW-DF2 relaxation of a slab in our DFT code (64 atoms): 78 s on 16 vCPUs (AMD EPYC).", "rev-vdW-DF2 single point on a slab in our DFT code, with a search for lower electronic states, 3 runs (64 to 77 atoms): 145 to 180 s each on 16 vCPUs (AMD EPYC, Intel Xeon).", "r²SCAN+rVV10 single point on a slab in our DFT code, with a search for lower electronic states, 2 runs (64 to 77 atoms): 550 to 1,555 s each on 16 vCPUs (Intel Xeon).", "optB88-vdW single point on a slab in our DFT code, with a search for lower electronic states, 2 runs (64 to 77 atoms): 158 to 271 s each on 16 vCPUs (AMD EPYC).", "RPBE single point on a slab in our DFT code, with a search for lower electronic states, 2 runs (64 to 77 atoms): 202 to 316 s each on 16 vCPUs (AMD EPYC, Intel Xeon).", "searches for saddles and their ends with a learned potential, and not DFT (77 atoms): 28 s on one shared H100.", "rev-vdW-DF2 force constants of an adsorbate by finite differences in our DFT code, 3 runs (77 atoms): 501 to 2,779 s each on 16 vCPUs (AMD EPYC, Intel Xeon)."]}